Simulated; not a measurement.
{"formula": "MgPd5Ag4", "space_group": "P4/mmm", "property": "Bader charges", "method": {"name": "r²SCAN, with Bader's analysis of the density", "program": "our DFT code", "known_error": "In our tests on over 100 crystals, our DFT code's and VASP's mean charges of an element differed by 0.01 e in the median, and by about 0.3 e at most, in perchlorates, where our DFT code's match a calculation with all the electrons."}, "notes": ["Sites are numbered by element in the order of the structure's list, and are given only where an element's atoms differ by 0.05 e or more.", "A Bader charge is not an oxidation state: in a salt it's usually smaller, and in an alloy it also counts how the atoms share the space.", "Our own script averages the atoms' charges, and gives any maximum of the density on a bond between two like atoms of a non-metal or metalloid to those atoms.", "Electrons between the atoms, as in an electride, count as an atom's unless the density has a maximum there."], "structure": {"cell": {"a": 3.15, "c": 16.105}, "sites": [["Mg", "1a", 0, 0, 0], ["Pd", "1d", 0.5, 0.5, 0.5], ["Pd", "2h", 0.5, 0.5, 0.0934], ["Pd", "2h", 0.5, 0.5, 0.2978], ["Ag", "2g", 0, 0, 0.198], ["Ag", "2g", 0, 0, 0.3992]], "relaxed_in": "r²SCAN", "starting_structure": "a calculated one from the Alexandria database"}, "values": {"mean_charges_e": {"Mg": 1.59, "Pd": -0.39, "Ag": 0.09}, "charges_of_unlike_sites_e": {"Pd1": -0.13, "Pd2": -0.79, "Pd3": -0.13}, "mean_basin_volumes_Å3": {"Mg": 5.4, "Pd": 18.2, "Ag": 15.9}}, "ground_state": {"method": "r²SCAN", "program": "our DFT code", "energy_above_hull_meV_per_atom": 35, "magnetic_order": "none"}, "run_times": {"this_property": ["Our DFT code, r²SCAN single point with Bader charges (10 atoms, 576 k-points): 25 s on 4 vCPUs (AMD EPYC)."]}}